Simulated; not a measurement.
{"formula": "C13H7Cl3O2", "space_group": "P-1", "property": "band gap", "method": {"name": "HSE06, without phonons or spin–orbit coupling, but for the values that name the coupling", "program": "dft", "known_error": "In our tests on crystals of molecules or rare-gas atoms, HSE06's gap was 2 to 4.6 eV narrower than our G₀W₀'s and 3.8 narrower than one measured band gap, though 0.3 above one edge of absorption."}, "notes": ["Coordinates of k are in the reciprocal axes of the conventional cell."], "structure": {"cell": {"a": 7.074, "b": 7.857, "c": 11.583, "alpha": 95, "beta": 100.4, "gamma": 106.04}, "sites": [["C", "2i", 0.0211, 0.3648, 0.1085], ["C", "2i", 0.0776, 0.2555, 0.0297], ["C", "2i", 0.1032, 0.6171, 0.2705], ["C", "2i", 0.1672, 0.4965, 0.1922], ["C", "2i", 0.2264, 0.0411, 0.5969], ["C", "2i", 0.2244, 0.8782, 0.5385], ["C", "2i", 0.2542, 0.1897, 0.5381], ["C", "2i", 0.2495, 0.8631, 0.422], ["C", "2i", 0.2841, 0.1789, 0.4228], ["C", "2i", 0.2825, 0.0156, 0.3661], ["C", "2i", 0.2815, 0.2799, 0.0351], ["C", "2i", 0.3712, 0.5187, 0.1957], ["C", "2i", 0.4295, 0.4107, 0.117], ["H", "2i", 0.0336, 0.8474, 0.0353], ["H", "2i", 0.1369, 0.6519, 0.8944], ["H", "2i", 0.2022, 0.05, 0.6866], ["H", "2i", 0.2493, 0.3152, 0.5824], ["H", "2i", 0.3084, 0.2947, 0.3769], ["H", "2i", 0.4124, 0.5711, 0.8802], ["H", "2i", 0.4846, 0.6227, 0.2589], ["O", "2i", 0.0609, 0.3602, 0.7436], ["O", "2i", 0.2577, 0.7053, 0.3652], ["Cl", "2i", 0.1883, 0.6912, 0.6095], ["Cl", "2i", 0.327, 0.9979, 0.2244], ["Cl", "2i", 0.3527, 0.1393, 0.9395]], "relaxed_in": "r²SCAN+rVV10", "starting_structure": "a measured one from the Crystallography Open Database"}, "values": {"band_gap_eV": 4.25, "gap_type": "indirect", "valence_top_at": "zone-boundary point k = (0.5, −0.5, 0)", "conduction_bottom_at": "zone-boundary point k = (0, 0.5, 0)", "least_direct_gap_eV": 4.32, "least_direct_gap_at": "zone-boundary point k = (0, 0.5, 0)", "band_gap_with_spin_orbit_eV": 4.25}, "ground_state": {"method": "r²SCAN+rVV10", "program": "dft", "energy_above_hull_meV_per_atom": 270, "band_gap_eV": 3.43, "magnetic_order": "none"}, "notes_on_the_results": {"notes": ["Spin–orbit coupling doesn't change the gap in r²SCAN on this structure, and so is taken not to change HSE06's."]}, "run_times": {"this_property": ["HSE06 single point with band energies (50 atoms, 12 k-points, bands at 6 k-points): 24 s on 32 vCPUs (Intel Xeon).", "r²SCAN single point, 2 runs (50 atoms): 10 s (18 k-points) and 18 s (72 k-points) on 16 vCPUs (AMD EPYC).", "r²SCAN single point with band energies, 2 runs (50 atoms, 18 k-points): 14 s (bands at 52 k-points) and 21 s (bands at 77 k-points) on 16 vCPUs (AMD EPYC).", "r²SCAN+SOC single point with band energies (50 atoms, 18 k-points, with a search for the band edges over many further k-points): 29 s on 16 vCPUs (AMD EPYC).", "Together these used 37 vCPU-minutes.", "Of these, the runs added for a study of the band edges with spin–orbit coupling (methods run: r²SCAN, r²SCAN+SOC) used 25 vCPU-minutes.", "A calculation may also rest on runs that weren't added for it."]}}